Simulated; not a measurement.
{"formula": "FePd2Te2", "space_group": "Ibam", "property": "band gap", "method": {"name": "HSE06, without phonons or spin–orbit coupling", "program": "dft", "known_error": "In our tests HSE06 left no gap in two magnets that are measured to have one of about 1 eV or more."}, "notes": ["The calculation keeps the crystal's symmetry, so it could miss a gap that needs orbitals or charges to order, or atoms to pair.", "The remaining notes are on the crystal's structure and ground state.", "r²SCAN can give a metal moments that are too large, or that the real one lacks, and can choose the wrong order.", "r²SCAN puts the magnetic metals Cr, Fe and Co too low in energy beside many of their compounds, so this crystal's energy above the hull may be too high."], "caution": "The crystal's structure or ground state is in some doubt; see the notes after the results.", "values": {"band_gap_eV": 0.0}, "structure": {"cell": {"a": 6.198, "b": 14.793, "c": 4.801}, "sites": [["Fe", "4a", 0, 0, 0.25], ["Pd", "8j", 0.1367, 0.4249, 0], ["Te", "8j", 0.2288, 0.1344, 0]], "relaxed_in": "r²SCAN", "starting_structure": "a calculated one from the Open Quantum Materials Database"}, "ground_state": {"method": "r²SCAN", "program": "dft", "energy_above_hull_meV_per_atom": 75, "band_gap_eV": 0.0, "band_gap_with_spin_orbit_eV": 0.0, "magnetic_order": "ferromagnetic"}, "notes_on_the_results": {"notes": ["Neither spin has a gap at the Fermi level in HSE06.", "The remaining notes are on the crystal's structure and ground state.", "The crystal's relaxation moved far from the starting structure."]}, "run_times": {"this_property": ["HSE06 single point with band energies, 2 runs (10 atoms, 72 k-points, bands at 10 k-points, spin-polarised): 8.1 to 9.7 min each on 16 vCPUs (AMD EPYC).", "PBEsol+U single point (10 atoms, 15 k-points, spin-polarised): 23 s on 4 vCPUs (AMD EPYC).", "PBEsol+U search for the lowest filling of the orbitals (10 atoms, 15 k-points, spin-polarised, light settings): 58 s on 4 vCPUs (AMD EPYC).", "PBEsol+U single point (10 atoms, 15 k-points, spin-polarised): 8 s on 4 vCPUs (AMD EPYC).", "Together these used 4.8 vCPU-hours."]}}